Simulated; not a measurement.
{"formula": "SrS", "space_group": "Fm-3m", "property": "relaxed structure and ground state", "method": {"name": "revPBE+D3", "program": "dft", "in_general": "The crystal is relaxed with density functional theory in a plane-wave PAW code, using revPBE+D3, with spin. That is revPBE, a GGA functional, with the D3(BJ) correction for dispersion forces. DFT starts from a learned potential's guess (PET-MAD or PET-OMat) where that lies near the starting structure, and from the starting structure too where the guess goes far. A few collinear magnetic orders are tried wherever a moment survives, and the relaxation keeps the starting symmetry unless such an order lowers it. All this is at 0 K, for perfectly ordered crystals, without zero-point energy, spin–orbit coupling or a Hubbard U."}, "structure": {"cell": {"a": 5.975}, "sites": [["Sr", "4a", 0, 0, 0], ["S", "4b", 0.5, 0.5, 0.5]], "relaxed_in": "revPBE+D3", "starting_structure": "a measured one from the Crystallography Open Database", "before_relaxation": {"space_group": "Fm-3m", "cell": {"a": 6.019}, "sites": [["Sr", "4a", 0, 0, 0], ["S", "4b", 0.5, 0.5, 0.5]]}}, "values": {"volume_Å3_per_atom": 26.66, "density_g_per_cm3": 3.73, "formation_energy_eV_per_atom": -2.297, "band_gap_eV": 2.54, "least_direct_gap_eV": 3.0, "magnetic_order": "none"}, "measured": ["Measured at an unlisted temperature: a = 6.019 Å (Rutt et al., Chemical Communications, 2006; COD 7101265). The relaxed volume is 2.2% smaller."], "notes_on_the_results": {"notes": ["Relaxed SrS: space group Fm-3m, 2 atoms in the primitive cell, 26.66 Å³ per atom, 3.73 g/cm³", "Neighbours: Sr has 6 S at 2.99 Å [SrS₆ octahedron]. S has 6 Sr at 2.99 Å.", "Formation energy: −2.297 eV per atom, from fcc Sr (space group Fm-3m) and orthorhombic S₈ (space group Fddd).", "Magnetism: no moments survive from a start with parallel spins.", "Band gap (revPBE+D3): 2.54 eV, indirect, from Γ to X. The least direct gap is 3.00 eV, at X."]}, "run_times": {"this_calculation": ["revPBE+D3 single point, 2 runs (2 atoms): 1 s (6×6×6 k-mesh, spin-polarised) and 1 s (9×9×9 k-mesh) on 4 vCPUs (Intel Xeon).", "revPBE+D3 relaxation (2 atoms, 6×6×6 k-mesh, 5 steps): 2 s on 4 vCPUs (Intel Xeon).", "revPBE+D3 single point with band energies, 2 runs (2 atoms, 6×6×6 k-mesh): 1 s (bands at 46 k-points) and 1 s (bands at 6 k-points) on 4 vCPUs (Intel Xeon).", "s-dftd3, D3 dispersion energies at several volumes (2 atoms): 1 s on 4 vCPUs (AMD EPYC).", "Together these used 28 vCPU-seconds."]}}